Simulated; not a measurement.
{"series": "Fluorite oxides with 2 Ca on cation sites and 4 Nb on cation sites, in a cell of 32 formula units, stress-free", "what_changes": "the host", "about": "These values are gathered from the members' own records, and the series may have further members that aren't given here. A pair of members is compared in the methods that have both. The methods disagree on it if two put it in opposite orders, each by more than any stated margin, and it's otherwise too close to tell if one is within that margin. Signs are counted likewise. A percentage is null where the mean size is within the margin. Agreement between methods doesn't show that they're right.", "quantities": [{"quantity": "the monoclinic (P2₁/c) phase's energy over the polar phase's, in meV per formula unit"}, {"quantity": "the tetragonal (P4₂/nmc) phase's energy over the polar phase's, in meV per formula unit"}, {"quantity": "the polar phase's gap, in eV", "methods_and_checks": ["DFT, from structures that the learned potential PET-MAD proposed. Each semilocal functional has its own relaxations, and any other method is a single point on those of r²SCAN+rVV10. The gap counts a defect's level. The nearest checks against measurements follow. The HSE06 gap, against a film of Hf0.5Zr0.5O2: 6% too high on 1 value (mark 10%). This met our marks."], "members": [{"member": "Hf0.5Zr0.5O2", "r²SCAN+rVV10": 3.36, "r²SCAN": 3.4, "PBEsol": 2.97, "LDA": 2.94, "HSE06": 4.41}, {"member": "HfO2", "r²SCAN+rVV10": 3.45, "r²SCAN": 3.48, "PBEsol": 3.05, "LDA": 3.05, "HSE06": 4.54}, {"member": "ZrO2", "r²SCAN+rVV10": 3.52, "r²SCAN": 3.53, "PBEsol": 3.09, "LDA": 3.1, "HSE06": 4.6}], "agreement": {"margin": 0.03, "all methods": {"on_each_member's_sign": {"agree": 3, "disagree": 0}, "on_each_pair's_order": {"agree": 3, "disagree": 0}}, "r²SCAN against r²SCAN+rVV10": {"on_each_member's_sign": {"agree": 3, "disagree": 0}, "on_each_pair's_order": {"agree": 3, "disagree": 0}, "mean_difference": 0.0267, "mean_absolute_difference_as_percent_of_the_mean_size": 0.8, "mean_absolute_difference_in_changes_between_members_as_percent_of_their_mean_size": 18.8}, "PBEsol against r²SCAN+rVV10": {"on_each_member's_sign": {"agree": 3, "disagree": 0}, "on_each_pair's_order": {"agree": 3, "disagree": 0}, "mean_difference": -0.407, "mean_absolute_difference_as_percent_of_the_mean_size": 11.8, "mean_absolute_difference_in_changes_between_members_as_percent_of_their_mean_size": 25.0}, "LDA against r²SCAN+rVV10": {"on_each_member's_sign": {"agree": 3, "disagree": 0}, "on_each_pair's_order": {"agree": 3, "disagree": 0}, "mean_difference": -0.413, "mean_absolute_difference_as_percent_of_the_mean_size": 12.0, "mean_absolute_difference_in_changes_between_members_as_percent_of_their_mean_size": 12.5}, "HSE06 against r²SCAN+rVV10": {"on_each_member's_sign": {"agree": 3, "disagree": 0}, "on_each_pair's_order": {"agree": 3, "disagree": 0}, "mean_difference": 1.07, "mean_absolute_difference_as_percent_of_the_mean_size": 31.2, "mean_absolute_difference_in_changes_between_members_as_percent_of_their_mean_size": 25.0}}}, {"quantity": "the barrier to uniform reversal by the tetragonal structure, in meV per formula unit"}, {"quantity": "the barrier to uniform reversal across the cation planes, in meV per formula unit"}, {"quantity": "the barrier on the lowest free path found, in meV per formula unit"}, {"quantity": "the polarisation that reverses by the tetragonal structure, in μC/cm²", "methods_and_checks": ["DFT, from structures that the learned potential PET-MAD proposed. Each semilocal functional has its own relaxations, and any other method is a single point on those of r²SCAN+rVV10. The nearest checks against measurements follow, for r²SCAN+rVV10. The polarisation by the tetragonal route, against spontaneous ones inferred from Y-doped HfO2 films: 12% off on 3 values (mark 20%). This met our marks. That polarisation, against √3 times the remanent one of (111) HfO2 films with Ce, Y or Zr: 2.1 times as large on 5 values (mark 20%); the changes are 46% off; 2 of 2 go the right way. This missed our marks. A remanent value counts only the part of a film that is polar and switches."], "members": [{"member": "Hf0.5Zr0.5O2", "r²SCAN+rVV10": 53.6, "r²SCAN": 50.8, "PBEsol": 54.0, "LDA": 56.7}, {"member": "HfO2", "r²SCAN+rVV10": 52.8, "r²SCAN": 50.4, "PBEsol": 53.1, "LDA": 55.7}, {"member": "ZrO2", "r²SCAN+rVV10": 52.1, "r²SCAN": 49.4, "PBEsol": 52.8, "LDA": 55.1}], "agreement": {"margin": 0.3, "all methods": {"on_each_member's_sign": {"agree": 3, "disagree": 0}, "on_each_pair's_order": {"agree": 2, "disagree": 0, "too_close_to_tell": 1}}, "r²SCAN against r²SCAN+rVV10": {"on_each_member's_sign": {"agree": 3, "disagree": 0}, "on_each_pair's_order": {"agree": 3, "disagree": 0}, "mean_difference": -2.63, "mean_absolute_difference_as_percent_of_the_mean_size": 5.0, "mean_absolute_difference_in_changes_between_members_as_percent_of_their_mean_size": 26.7}, "PBEsol against r²SCAN+rVV10": {"on_each_member's_sign": {"agree": 3, "disagree": 0}, "on_each_pair's_order": {"agree": 2, "disagree": 0, "too_close_to_tell": 1}, "mean_difference": 0.467, "mean_absolute_difference_as_percent_of_the_mean_size": 0.9, "mean_absolute_difference_in_changes_between_members_as_percent_of_their_mean_size": 26.7}, "LDA against r²SCAN+rVV10": {"on_each_member's_sign": {"agree": 3, "disagree": 0}, "on_each_pair's_order": {"agree": 3, "disagree": 0}, "mean_difference": 3.0, "mean_absolute_difference_as_percent_of_the_mean_size": 5.7, "mean_absolute_difference_in_changes_between_members_as_percent_of_their_mean_size": 13.3}}}, {"quantity": "the polarisation that reverses across the cation planes, in μC/cm²", "methods_and_checks": ["DFT, from structures that the learned potential PET-MAD proposed. Each semilocal functional has its own relaxations, and any other method is a single point on those of r²SCAN+rVV10. The nearest checks against measurements follow, for r²SCAN+rVV10. The polarisation by the tetragonal route, against spontaneous ones inferred from Y-doped HfO2 films: 12% off on 3 values (mark 20%). This met our marks. That polarisation, against √3 times the remanent one of (111) HfO2 films with Ce, Y or Zr: 2.1 times as large on 5 values (mark 20%); the changes are 46% off; 2 of 2 go the right way. This missed our marks. A remanent value counts only the part of a film that is polar and switches."], "members": [{"member": "Hf0.5Zr0.5O2", "r²SCAN+rVV10": 67.4, "r²SCAN": 69.4, "PBEsol": 67.4, "LDA": 66.8}, {"member": "HfO2", "r²SCAN+rVV10": 69.3, "r²SCAN": 70.9, "PBEsol": 69.2, "LDA": 68.8}, {"member": "ZrO2", "r²SCAN+rVV10": 68.3, "r²SCAN": 70.2, "PBEsol": 68.3, "LDA": 67.9}], "agreement": {"margin": 0.3, "all methods": {"on_each_member's_sign": {"agree": 3, "disagree": 0}, "on_each_pair's_order": {"agree": 3, "disagree": 0}}, "r²SCAN against r²SCAN+rVV10": {"on_each_member's_sign": {"agree": 3, "disagree": 0}, "on_each_pair's_order": {"agree": 3, "disagree": 0}, "mean_difference": 1.83, "mean_absolute_difference_as_percent_of_the_mean_size": 2.7, "mean_absolute_difference_in_changes_between_members_as_percent_of_their_mean_size": 21.1}, "PBEsol against r²SCAN+rVV10": {"on_each_member's_sign": {"agree": 3, "disagree": 0}, "on_each_pair's_order": {"agree": 3, "disagree": 0}, "mean_difference": -0.0333, "mean_absolute_difference_as_percent_of_the_mean_size": 0.0, "mean_absolute_difference_in_changes_between_members_as_percent_of_their_mean_size": 5.3}, "LDA against r²SCAN+rVV10": {"on_each_member's_sign": {"agree": 3, "disagree": 0}, "on_each_pair's_order": {"agree": 3, "disagree": 0}, "mean_difference": -0.5, "mean_absolute_difference_as_percent_of_the_mean_size": 0.7, "mean_absolute_difference_in_changes_between_members_as_percent_of_their_mean_size": 10.5}}}]}